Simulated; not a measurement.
{"material": "amorphous SiO₂/largely crystalline HfO₂ with an oxide layer of 75% La and 25% Ac", "family": "dipole layers between amorphous silica and largely crystalline hafnia", "design": {"dopant": "Ac", "codopant": "La", "share": 75}, "added_cations_1e14_per_cm2": {"Ac": 1.81, "La": 5.44}, "method": "Learned potentials made this structure. NEP89 quenched the two films, and PET-MAD relaxed them, and then, with every mass set to 25 u, melted the middle of the stack at 5000 K, held it at 3200 K for 4.5 ps, cooled it to 1400 K in 9 ps and then to 100 K, and relaxed it. r²SCAN at 500 eV (PAW, Γ point, dipole correction) then relaxed it for up to 12 steps, towards 0.12 eV/Å. Atoms tagged 0 stayed where the potentials put them, and those tagged 2 moved as one body. The undoped stacks' and crystalline oxides' values were calculated beforehand in the DFT code, with the same PAW files. A threshold shift is the vacuum step of a blank, which is the same stack with a layer of HfO₂, less this stack's.", "check_against_measurements": "This method missed its check: for six elements, differences between mean shifts were 0.32 V off, where 0.25 was allowed and predicting no change gives 0.44. That supports a large change's direction, and not its size. The other quantities are unchecked. No measured shift was compared for Ac.", "limits": "There is no silicon channel, gate metal or fixed charge, and the layer was put at the interface by hand. The potentials have no explicit long-range electrostatics. PET-MAD's energies favour large dipoles more than r²SCAN's do, so it probably exaggerates differences between layers. The slab's free faces can set its gap. The melt's height is fixed by an assumed volume for each oxide, which the added thickness mostly repeats.", "note": "This is one small glass. Its step scatters from glass to glass by 0.6 to 1.2 V, depending on the layer, so only the mean of many is a prediction. A state's shares are as the DFT code divides it among the atoms, and another division would give other shares.", "zero_of_the_shifts": "The blank only adds HfO₂ to HfO₂, which should shift nothing, yet its vacuum step lies 0.26 ± 0.05 V from that of the stack with no layer, for an unknown cause. So the zero of these shifts is unsure by about that much, and those from the blank were mostly more negative than the measured ones.", "threshold_shift_of_all_cells_V": {"mean": -0.598, "standard_error": 0.068, "cells": 128, "mean_from_the_stack_with_no_layer": -0.333}, "r2SCAN": {"vacuum_step_hafnia_less_silica_eV": 0.129, "slab_gap_eV": 4.068, "highest_filled_state_shares": {"O": 0.95, "Si": 0.0, "Hf": 0.05, "Ac": 0.0, "La": 0.0}, "lowest_empty_state_shares": {"O": 0.6, "Si": 0.16, "Hf": 0.02, "Ac": 0.01, "La": 0.21}, "threshold_shift_V": -1.524, "largest_force_left_eV_per_angstrom": 0.389, "dopants": {"Ac": {"effective_coordination_number": 7.03, "oxygen_bond_angstrom": 2.599, "share_of_its_oxygens_on_Si": 0.21, "share_of_its_oxygens_on_Hf": 0.71}, "La": {"effective_coordination_number": 5.27, "oxygen_bond_angstrom": 2.405, "share_of_its_oxygens_on_Si": 0.23, "share_of_its_oxygens_on_Hf": 0.73}}, "Si_O_Si_bridges": 45, "oxygens_on_one_Si": 6, "O_O_bonds": 0}, "structure_from_the_learned_potentials": {"cell_angstrom": [10.5, 10.5, 30.0], "elements": "O O Si O Si O O O O O Si Si O O O O O O O Si O O Si O O O O O Si O O O O Si O Si O Si O O Si O O O Si O O O Si O Si Si Si Si Si O O O O O O O O O Si Si Si Si O Si O Si O O O Hf O O O O O O O Hf Hf O O O O O Hf Hf O O O O O O Hf Hf O O Hf O Hf O O Hf Hf O Hf Hf O O Hf O Hf O O Hf O O O O O O Hf O Hf O O Hf O O O Hf O Hf Hf O O Hf Hf O O O O Ac O O O La O O La O O Ac La La O La O La", "tags": "11101100100001111100010011001010101110101001101101000000001100000111111121221212111222211121221111211111122112211222122221212222112211121122211211111111111111111111", "positions_angstrom": [[2.632, 3.612, 12.134], [10.246, 4.744, 9.816], [2.389, 0.355, 9.676], [2.556, 7.418, 8.921], [2.027, 2.123, 12.276], [8.713, 0.925, 13.319], [2.048, 0.667, 8.094], [3.734, 3.728, 6.16], [1.487, 9.562, 10.087], [0.396, 8.59, 7.876], [4.088, 7.032, 8.57], [5.14, 9.681, 7.041], [4.251, 5.845, 7.483], [2.79, 1.394, 13.512], [4.053, 8.435, 11.654], [8.774, 3.403, 12.32], [0.164, 7.342, 10.183], [4.885, 5.35, 15.845], [7.866, 5.01, 7.771], [4.957, 4.532, 6.845], [5.914, 10.472, 8.243], [8.231, 10.454, 9.514], [1.022, 4.642, 8.734], [4.654, 8.32, 7.78], [7.038, 2.009, 11.006], [6.191, 9.105, 10.394], [7.579, 8.41, 8.072], [7.849, 2.363, 8.51], [9.498, 1.935, 12.344], [9.134, 9.117, 5.999], [1.626, 9.892, 14.873], [1.551, 3.405, 7.822], [7.272, 4.366, 10.108], [1.189, 8.236, 9.224], [8.712, 6.111, 11.749], [10.138, 5.978, 10.933], [6.118, 6.931, 12.21], [7.139, 3.821, 8.59], [3.5, 6.011, 11.983], [9.204, 5.132, 5.628], [2.32, 5.014, 11.433], [6.347, 9.361, 5.966], [3.873, 10.435, 6.368], [2.265, 4.898, 9.805], [7.343, 5.966, 12.731], [7.524, 7.031, 5.885], [6.578, 4.463, 12.552], [2.078, 1.502, 10.775], [2.306, 0.413, 6.51], [3.928, 10.451, 9.978], [7.704, 5.474, 6.223], [7.001, 9.549, 9.066], [0.225, 5.644, 6.016], [2.143, 3.384, 6.28], [7.676, 8.526, 6.446], [5.615, 3.677, 8.061], [6.231, 4.824, 5.816], [2.024, 1.841, 5.777], [4.92, 6.609, 9.874], [9.568, 1.638, 10.712], [0.423, 7.21, 5.56], [0.58, 5.734, 7.61], [1.295, 9.807, 5.844], [1.266, 4.502, 5.451], [0.193, 8.676, 6.284], [4.722, 6.958, 11.43], [7.383, 3.551, 11.491], [8.189, 1.504, 9.877], [7.499, 6.23, 14.279], [2.207, 0.928, 15.003], [5.247, 0.177, 12.358], [4.88, 9.78, 11.115], [9.308, 6.86, 22.714], [0.893, 1.614, 15.62], [7.559, 9.612, 24.488], [5.811, 8.323, 24.108], [1.918, 6.122, 15.249], [2.313, 4.34, 22.524], [8.214, 2.145, 16.432], [4.062, 1.93, 24.547], [0.77, 5.527, 17.497], [9.303, 7.458, 19.534], [0.807, 5.816, 20.81], [9.315, 3.081, 24.112], [0.56, 0.496, 23.014], [5.816, 4.331, 22.528], [0.564, 1.93, 24.541], [7.089, 2.754, 19.963], [0.278, 8.056, 17.058], [3.94, 3.128, 19.749], [9.309, 8.324, 24.106], [5.687, 9.823, 20.311], [4.056, 9.614, 24.482], [7.56, 7.172, 24.535], [0.514, 2.161, 12.788], [2.658, 0.508, 18.583], [2.71, 5.764, 18.934], [4.132, 0.499, 20.969], [7.56, 5.74, 23.008], [7.391, 1.435, 18.152], [7.442, 0.139, 20.819], [3.916, 8.599, 20.211], [5.696, 4.047, 20.439], [5.796, 2.618, 17.283], [4.008, 1.965, 17.902], [4.058, 7.174, 24.534], [4.06, 4.369, 24.48], [2.268, 4.331, 20.389], [2.403, 10.082, 20.383], [0.556, 9.615, 24.479], [4.059, 5.743, 23.008], [10.461, 6.42, 15.788], [0.677, 0.404, 20.922], [7.564, 1.928, 24.549], [4.061, 0.496, 23.02], [0.562, 4.37, 24.476], [4.457, 6.881, 19.422], [5.814, 9.582, 22.53], [2.311, 6.862, 22.71], [5.815, 3.078, 24.115], [2.313, 1.61, 22.726], [8.364, 10.198, 17.77], [5.81, 6.856, 22.718], [1.433, 8.612, 19.356], [2.308, 9.586, 22.524], [9.313, 4.335, 22.525], [2.313, 3.082, 24.11], [5.814, 1.607, 22.733], [3.142, 5.43, 16.753], [8.843, 4.658, 18.695], [9.311, 1.61, 22.728], [7.562, 0.493, 23.021], [0.63, 3.364, 19.93], [6.331, 7.919, 19.607], [4.134, 5.525, 20.961], [2.309, 8.326, 24.104], [2.838, 3.489, 17.193], [0.631, 6.825, 19.042], [0.56, 5.745, 23.002], [7.565, 4.368, 24.483], [9.304, 9.585, 22.528], [9.036, 3.554, 20.31], [7.675, 6.411, 19.06], [0.561, 7.174, 24.53], [3.811, 8.353, 14.969], [5.548, 0.402, 18.604], [4.02, 7.319, 17.488], [9.479, 9.932, 15.554], [7.534, 5.249, 20.868], [9.201, 1.886, 19.1], [5.793, 5.334, 18.885], [2.607, 9.16, 17.028], [10.348, 7.832, 14.359], [3.492, 0.908, 16.03], [2.114, 7.923, 13.611], [7.086, 9.643, 15.0], [7.551, 6.613, 17.084], [0.061, 3.116, 17.263], [7.184, 4.432, 16.17], [5.873, 7.611, 15.589], [9.474, 4.701, 15.699], [9.412, 9.86, 19.902], [0.906, 5.666, 11.973], [6.398, 0.904, 14.091]]}, "structure_after_r2SCAN": {"cell_angstrom": [10.5, 10.5, 30.0], "elements": "O O Si O Si O O O O O Si Si O O O O O O O Si O O Si O O O O O Si O O O O Si O Si O Si O O Si O O O Si O O O Si O Si Si Si Si Si O O O O O O O O O Si Si Si Si O Si O Si O O O Hf O O O O O O O Hf Hf O O O O O Hf Hf O O O O O O Hf Hf O O Hf O Hf O O Hf Hf O Hf Hf O O Hf O Hf O O Hf O O O O O O Hf O Hf O O Hf O O O Hf O Hf Hf O O Hf Hf O O O O Ac O O O La O O La O O Ac La La O La O La", "tags": "11101100100001111100010011001010101110101001101101000000001100000111111121221212111222211121221111211111122112211222122221212222112211121122211211111111111111111111", "positions_angstrom": [[2.752, 3.657, 12.026], [10.267, 4.718, 9.805], [2.424, 0.362, 9.667], [2.556, 7.418, 8.921], [2.111, 2.186, 12.135], [8.843, 1.023, 13.31], [2.048, 0.667, 8.094], [3.734, 3.728, 6.16], [1.528, 9.562, 10.074], [0.396, 8.59, 7.876], [4.088, 7.032, 8.57], [5.14, 9.681, 7.041], [4.251, 5.845, 7.483], [2.998, 1.408, 13.224], [4.123, 8.45, 11.618], [8.874, 3.464, 12.213], [0.174, 7.337, 10.147], [5.376, 5.368, 15.7], [7.866, 5.01, 7.771], [4.957, 4.532, 6.845], [5.914, 10.472, 8.243], [8.239, 10.458, 9.484], [1.022, 4.642, 8.734], [4.654, 8.32, 7.78], [7.095, 2.01, 10.989], [6.209, 9.097, 10.382], [7.579, 8.41, 8.072], [7.849, 2.363, 8.51], [9.597, 1.994, 12.297], [9.134, 9.117, 5.999], [2.033, 9.878, 14.62], [1.551, 3.405, 7.822], [7.237, 4.373, 10.1], [1.189, 8.236, 9.224], [8.745, 6.134, 11.633], [10.187, 5.971, 10.902], [6.184, 6.918, 12.199], [7.139, 3.821, 8.59], [3.567, 6.044, 11.906], [9.204, 5.132, 5.628], [2.384, 5.053, 11.368], [6.347, 9.361, 5.966], [3.873, 10.435, 6.368], [2.296, 4.939, 9.742], [7.434, 5.951, 12.651], [7.524, 7.031, 5.885], [6.657, 4.455, 12.549], [2.053, 1.596, 10.626], [2.306, 0.413, 6.51], [3.961, 10.505, 10.038], [7.704, 5.474, 6.223], [7.001, 9.549, 9.066], [0.225, 5.644, 6.016], [2.143, 3.384, 6.28], [7.676, 8.526, 6.446], [5.615, 3.677, 8.061], [6.231, 4.824, 5.816], [2.024, 1.841, 5.777], [4.981, 6.627, 9.835], [9.628, 1.639, 10.668], [0.423, 7.21, 5.56], [0.58, 5.734, 7.61], [1.295, 9.807, 5.844], [1.266, 4.502, 5.451], [0.193, 8.676, 6.284], [4.804, 6.988, 11.392], [7.431, 3.542, 11.47], [8.232, 1.501, 9.871], [7.777, 6.217, 14.162], [2.618, 0.9, 14.737], [5.413, 0.163, 12.398], [4.946, 9.827, 11.16], [10.07, 6.92, 22.447], [1.356, 1.564, 15.456], [8.321, 9.672, 24.221], [6.573, 8.384, 23.841], [2.326, 6.215, 15.135], [3.075, 4.4, 22.258], [8.852, 2.244, 16.331], [4.824, 1.99, 24.28], [1.321, 5.59, 17.336], [10.014, 7.512, 19.426], [1.568, 5.863, 20.593], [10.077, 3.141, 23.845], [1.322, 0.556, 22.747], [6.578, 4.392, 22.261], [1.326, 1.99, 24.274], [7.738, 2.838, 19.646], [0.955, 8.152, 16.988], [4.691, 3.222, 19.421], [10.071, 8.384, 23.84], [6.426, 9.866, 20.053], [4.818, 9.674, 24.215], [8.322, 7.232, 24.268], [0.624, 2.247, 12.712], [3.359, 0.544, 18.299], [3.391, 5.797, 18.675], [4.889, 0.565, 20.704], [8.322, 5.801, 22.741], [8.054, 1.457, 17.969], [8.172, 0.204, 20.549], [4.683, 8.622, 20.05], [6.436, 4.182, 20.163], [6.309, 2.424, 16.694], [4.619, 2.032, 17.659], [4.82, 7.234, 24.267], [4.822, 4.429, 24.213], [2.981, 4.376, 20.129], [3.165, 10.135, 20.144], [1.318, 9.675, 24.212], [4.821, 5.803, 22.741], [10.678, 6.538, 15.813], [1.456, 0.486, 20.665], [8.326, 1.988, 24.282], [4.823, 0.556, 22.753], [1.324, 4.431, 24.209], [5.154, 6.964, 19.12], [6.576, 9.642, 22.263], [3.073, 6.922, 22.443], [6.577, 3.138, 23.848], [3.075, 1.67, 22.459], [9.003, 10.255, 17.605], [6.572, 6.916, 22.451], [2.184, 8.663, 19.198], [3.07, 9.646, 22.257], [10.075, 4.395, 22.258], [3.075, 3.142, 23.843], [6.576, 1.667, 22.466], [3.609, 5.475, 16.533], [9.499, 4.683, 18.482], [10.073, 1.67, 22.461], [8.324, 0.553, 22.754], [1.322, 3.444, 19.707], [7.03, 7.995, 19.196], [4.88, 5.603, 20.666], [3.071, 8.386, 23.837], [3.384, 3.505, 16.963], [1.328, 6.906, 18.866], [1.322, 5.805, 22.736], [8.327, 4.428, 24.216], [10.066, 9.645, 22.261], [9.75, 3.596, 20.089], [8.442, 6.502, 18.791], [1.323, 7.235, 24.263], [4.283, 8.397, 14.729], [6.214, 0.508, 18.401], [4.575, 7.423, 17.251], [9.84, 10.116, 15.292], [8.243, 5.335, 20.607], [9.892, 1.908, 18.944], [6.563, 5.438, 18.544], [3.056, 9.186, 16.777], [10.616, 7.854, 14.312], [4.011, 0.926, 15.621], [2.36, 7.838, 13.536], [7.329, 9.738, 15.07], [8.694, 6.73, 16.8], [0.682, 3.191, 17.052], [7.787, 4.436, 16.016], [6.258, 7.653, 15.404], [9.983, 4.708, 15.47], [10.175, 9.936, 19.666], [0.968, 5.674, 11.919], [6.29, 0.955, 14.379]]}, "run_times": ["melt and quench of 2 cells with the learned potential PET-MAD, 64 runs (164 atoms): 1,995 to 6,386 s each on 4 vCPUs (AMD EPYC, Intel Xeon).", "r²SCAN relaxation, 128 runs (164 atoms): 280 to 3,078 s each on 16 vCPUs (AMD EPYC, Intel Xeon).", "HSE06 single point, 4 runs (164 atoms): 790 to 1,304 s each on 16 vCPUs (AMD EPYC, Intel Xeon)."]}